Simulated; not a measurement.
{"step": "Mo(CH3C(CH2)(CH3)N)((CH3)3CN)* → Mo((CH3)3CN)* + CH3C(CH2)(CH3)N*", "face": "Mo(111)", "about": "Part of a network of reactions for the thermal atomic layer deposition of Mo on itself. The slab was cut from the crystal at rev-vdW-DF2's lattice (a = 3.149 Å), and is 9.7 Å thick, with its lowest 50% of atoms held. In rev-vdW-DF2 its surface energy is 8% above that of the lowest face that was tried, (110). In rev-vdW-DF2's tests of this slab with Cl, CO and an adatom, a finer k-mesh than the energies' moved an energy of adsorption by up to 0.03 eV (1.5%), a wider cell (where the site was the same) by 0.010 eV (0.6%), and more held layers by 0.06 eV (3.7%), where the percentages are of those energies' mean size.", "method": "Plane-wave PAW DFT in our DFT code. rev-vdW-DF2 made the structures and vibrations, from starts that learned potentials proposed, and r²SCAN+rVV10, optB88-vdW and RPBE are single points on those structures. optB88-vdW is close kin to rev-vdW-DF2, so their agreement shows little, and RPBE has no dispersion, so it binds large fragments too weakly. A star marks what is adsorbed. Each fragment is alone in its cell on a clean face, where a film that grows is crowded and rough. Energies are electronic, with no zero-point energy unless they say so. The slab is Mo108, with its lowest 54 atoms held, in a cell of 1.55 nm² by 27.5 Å, with a dipole correction. Its k-mesh is 2×2 shifted for structures and 2×2 shifted for energies, which are extrapolated from a Gaussian smearing of 0.2 eV. Each energy had a search for lower electronic states. rev-vdW-DF2's also tested for a magnet, and the other methods have spin only where it found one. Wavenumbers are with the slab held still, so by the reduced mass the stretch of a bond to one of its atoms is too low, by up to about half where that atom is much the lighter. Reactants and products are each at their lowest found, and apart, from runs that aren't among those timed here. Atoms count as bonded within 1.22 times the sum of their covalent radii plus 0.1 Å, and hollows of different stacking aren't told apart.", "search": "The learned potential PET-MAD began 18 scans and 40 guesses with the bonds half made, and refined the lowest, which it also tried at 24 other places. Another learned potential climbed from 32 copies of the lowest tops. DFT tried 4 of the lowest paths, and a lower one may exist. Moves between sites and conformers are taken to be faster than the step. One calculator jumped between all these structures, which is the likely cause of any warning on its trajectory's energy.", "known_errors": ["Against 15 barriers of small molecules on Ru, Rh, Ir and NiAl, derived from measurements (three are those of functionals that match molecular beams, one of them RPBE), the mean absolute error was 0.41 eV (46% of the mean size) in rev-vdW-DF2, 0.50 (55%) in r²SCAN+rVV10, 0.35 (39%) in optB88-vdW and 0.16 (18%) in RPBE. On average rev-vdW-DF2 put the 7 from the gas 0.56 eV (77%) too low, the 5 splittings on the surface 0.29 eV (31%) too low and the 3 recombinations 0.28 eV (22%) too high. In rev-vdW-DF2, 29 differences between them of over 0.2 eV (0.87 on average) were 58% off, and 86% had the right sign. So rev-vdW-DF2 missed our pass mark (0.2 eV and 25%, with differences under 50% off and 85% right in sign). RPBE met it. Trends between faces are barely tested. No measured case had a halogen, a precursor or a large ligand, or was on Mo or a silicide.", "In all 26 whole reactions that were checked against tabulated enthalpies (of metal halides, carbonyls and RuO₄), all four methods put the way from the gaseous precursor to the film too far uphill, by a mean 1.6 to 1.9 eV a molecule (47% to 57% of the mean size). Their spread doesn't show this error, and how it's shared among the steps is unknown.", "A random 162 steps were searched again on PET-MAD alone, about three times as hard and from another seed. In rev-vdW-DF2 its top was over 0.1 eV lower (about 14% of a typical barrier) in 24, and that much higher in 11. Only 10 of the lower ones were converged saddles that lead to the products, and those were at most 0.5 eV lower.", "As a test of the program alone, VASP made r²SCAN+rVV10 single points on the same structures for 1099 steps of smaller fragments without spin. Its barriers differed from our DFT code's by a mean 0.004 eV (0.6% of their mean size), and by at most 0.03."], "outcome": "The top is a saddle that was converged on DFT's forces, with a negative curvature along its mode. DFT relaxations from its two sides gave the structures before and after it. Those could stop at 0.05 eV/Å, so either may be a shelf and no true minimum.", "top_above_the_reactants_eV": {"rev-vdW-DF2": 1.22, "r²SCAN+rVV10": 1.28, "optB88-vdW": 1.26, "RPBE": 1.29, "range": "0.07 eV, 6% of their mean size (0.06 eV without RPBE)"}, "reaction_energy_eV": {"rev-vdW-DF2": 0.6, "r²SCAN+rVV10": 0.59, "optB88-vdW": 0.71, "RPBE": 0.78, "range": "0.19 eV, 28% of their mean size (0.12 eV without RPBE)", "signs": "agree"}, "rates": {"about": "By transition-state theory, at kT/h over the highest in free energy of the top and the two sides, with no tunnelling, diffusion or count of equivalent paths. Where two fragments meet, a constant is per site, and is to be multiplied by both coverages. The adsorbate's atoms vibrate harmonically on a rigid slab, with imaginary modes and those under 50 cm⁻¹ raised to that, which understates the entropy of what is loosely bound.", "°C": [200, 300, 400], "forward": {"rev-vdW-DF2_zero_point_change_to_the_top_eV": -0.06, "rev-vdW-DF2_prefactor_over_the_top_at_300_°C_per_s": "7.0e+12", "log10_rate_constant_per_s": {"rev-vdW-DF2": [0.4, 2.6, 4.2], "r²SCAN+rVV10": [-0.2, 2.1, 3.7], "optB88-vdW": [0.0, 2.3, 3.9], "RPBE": [-0.3, 2.0, 3.6], "range": [0.7, 0.6, 0.6], "range_without_RPBE": [0.6, 0.5, 0.5]}}, "backward": {"rev-vdW-DF2_zero_point_change_to_the_top_eV": -0.01, "rev-vdW-DF2_prefactor_over_the_top_at_300_°C_per_s": "5.7e+12", "log10_rate_constant_per_s": {"rev-vdW-DF2": [6.2, 7.4, 8.2], "r²SCAN+rVV10": [5.4, 6.7, 7.6], "optB88-vdW": [7.0, 8.1, 8.8], "RPBE": [7.4, 8.3, 9.0], "range": [2.0, 1.6, 1.4], "range_without_RPBE": [1.6, 1.4, 1.2]}}}, "in_rev-vdW-DF2": {"apart": {"Mo(CH3C(CH2)(CH3)N)((CH3)3CN)*": "Mo to 7 Mo; C to 1 Mo; N to 2 Mo (×2)", "Mo((CH3)3CN)*": "Mo to 7 Mo; N to 2 Mo", "CH3C(CH2)(CH3)N*": "C to 2 Mo; C to 1 Mo; N to 4 Mo"}, "along_the_path": {"before": {"eV_against_the_top_on_the_structures_mesh": -1.15, "parting_Mo1–N14_Å": 2.02, "bonded": "Mo to 7 Mo; C to 1 Mo; N to 2 Mo (×2)"}, "top": {"eV_against_the_top_on_the_structures_mesh": 0.0, "parting_Mo1–N14_Å": 3.15, "bonded": "Mo to 7 Mo; C to 2 Mo; N to 2 Mo (×2)"}, "after": {"eV_against_the_top_on_the_structures_mesh": -0.39, "parting_Mo1–N14_Å": 3.74, "bonded": "Mo to 7 Mo; C to 2 Mo; C to 1 Mo; N to 4 Mo; N to 2 Mo"}}, "at_the_top": {"bonds_to_the_slab_Å": {"Mo1–Mo(s)": [2.41, 2.67, 2.77, 2.77, 2.96, 3.02, 3.08], "C2–Mo(s)": [2.24, 2.62], "N14–Mo(s)": [1.99, 2.08], "N28–Mo(s)": [2.09, 2.22]}, "own_bonds_Å": {"C2–C5": 1.57, "C5–C6": 1.54, "C5–C10": 1.53, "C5–N14": 1.48, "C15–C19": 1.54, "C19–C20": 1.54, "C19–C24": 1.53, "Mo1–N28": 2.06, "C19–N28": 1.48}, "bader_charge_e": -1.98, "bader_charges_e": {"Mo1": 0.29, "C2": -0.39, "C5": 0.34, "C6": 0.01, "C10": 0.01, "N14": -1.15, "C15": -0.05, "C19": 0.36, "C20": 0.01, "C24": 0.01, "N28": -1.22}, "work_function_eV": {"clean": 4.27, "with_it": 3.59}, "d_band_centre_of_the_bonded_atoms_when_clean_eV": -0.17, "largest_move_of_a_slab_atom_Å": 0.17, "wavenumbers_cm-1": "86i 54 73 74 90 118 129 140 164 169 209 211 227 244 247 254 256 288 292 323 356 364 416 432 436 478 496 502 530 542 576 744 765 852 877 895 900 921 924 938 949 985 990 1007 1021 1116 1141 1142 1164 1188 1213 1279 1318 1333 1335 1356 1357 1394 1396 1416 1418 1427 1427 1435 1436 1440 1474 2592 2734 2805 2864 2905 2908 2917 2917 2958 2967 2971 2981 2984 2989 2996 2999 3007", "structure_Å": "Mo1 0.00 0.00 0.86; C2 5.39 -1.18 1.63; H3 5.87 -1.77 2.44; H4 6.07 -0.29 1.51; C5 4.00 -0.66 2.12; C6 3.31 -1.81 2.89; H7 3.21 -2.72 2.27; H8 2.29 -1.51 3.18; H9 3.89 -2.07 3.79; C10 4.15 0.56 3.04; H11 4.79 0.32 3.90; H12 4.60 1.40 2.49; H13 3.16 0.88 3.42; N14 3.13 -0.30 0.97; C15 -3.70 -1.59 2.51; H16 -4.48 -1.11 1.87; H17 -4.18 -1.87 3.46; H18 -3.30 -2.53 2.07; C19 -2.54 -0.60 2.70; C20 -3.07 0.68 3.36; H21 -3.85 1.15 2.73; H22 -3.51 0.47 4.35; H23 -2.25 1.41 3.49; C24 -1.47 -1.25 3.58; H25 -0.63 -0.55 3.74; H26 -1.87 -1.52 4.57; H27 -1.07 -2.16 3.10; N28 -1.97 -0.25 1.38; Mo(s) 0.03 0.09 -1.55; Mo(s) -2.27 -1.22 -0.60; Mo(s) 2.29 -1.27 -0.66; Mo(s) 0.02 2.68 -0.66; Mo(s) 2.32 1.33 0.15; Mo(s) 0.08 -2.54 0.06; Mo(s) -2.27 1.38 0.10; Mo(s) 6.69 -1.22 -0.65; Mo(s) 4.53 -2.51 0.05"}}, "notes": ["Whatever has over nine atoms other than H is in a wider cell than the rest. Each energy is taken against its own cell's clean slab."], "run_times": ["a search for a fragment's poses with the learned potential PET-MAD (136 atoms): 2,116 s on 16 vCPUs (AMD EPYC).", "a search for a step's saddles with the learned potential PET-MAD (136 atoms): 1,587 s on 16 vCPUs (AMD EPYC).", "rev-vdW-DF2 search for a saddle and its ends in our DFT code, with the learned potential PET-MAD choosing the steps, 2 runs (136 atoms): 995 to 1,691 s each on 16 vCPUs (AMD EPYC).", "rev-vdW-DF2 relaxation of a slab in our DFT code (108 atoms): 110 s on 16 vCPUs (AMD EPYC).", "rev-vdW-DF2 single point on a slab in our DFT code, with a search for lower electronic states, 3 runs (108 to 136 atoms): 54 to 739 s each on 16 vCPUs (AMD EPYC).", "r²SCAN+rVV10 single point on a slab in our DFT code, with a search for lower electronic states, 2 runs (108 to 136 atoms): 330 to 470 s each on 16 vCPUs (AMD EPYC, Intel Xeon).", "optB88-vdW single point on a slab in our DFT code, with a search for lower electronic states, 2 runs (108 to 136 atoms): 64 to 161 s each on 16 vCPUs (AMD EPYC, Intel Xeon).", "RPBE single point on a slab in our DFT code, with a search for lower electronic states, 2 runs (108 to 136 atoms): 70 to 237 s each on 16 vCPUs (AMD EPYC, Intel Xeon).", "searches for saddles and their ends with a learned potential, and not DFT (136 atoms): 35 s on one shared H100.", "rev-vdW-DF2 force constants of an adsorbate by finite differences in our DFT code, 5 runs (136 atoms): 1,697 to 5,279 s each on 16 vCPUs (Intel Xeon)."]}